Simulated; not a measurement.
{"series": "on bare α-Al₂O₃(0001): SiMe₃L dissociates at its bond to L", "what_changes": "the ligand L", "about": "These values are gathered from the members' own records, and the series may have further members that aren't given here. A pair of members is compared in the methods that have both. The methods disagree on it if two put it in opposite orders, each by more than any stated margin, and it's otherwise too close to tell if one is within that margin. Signs are counted likewise. A percentage is null where the mean size is within the margin. Agreement between methods doesn't show that they're right.", "quantities": [{"quantity": "the barrier from the lowest earlier minimum on the surface to the saddle, in eV", "methods_and_checks": ["Plane-wave PAW DFT on slabs in the DFT code, with no zero-point terms. A learned potential proposed the structures, r²SCAN+rVV10 converged them, and any other method is a single point on those. This sort of step missed our check against measurements. Against 2 measured activation energies of water's and methanol's sticking on Si(001), with zero-point terms added, r²SCAN+rVV10 was off by 0.45 eV on average (123% of their mean size), and too low in each. On the same structures the error was 0.27 eV (74%) in HSE06-D3(BJ), 0.33 eV (92%) in rev-vdW-DF2, 0.15 eV (40%) in RPBE. An apparent activation energy of sticking is only a rough measure of the saddle's energy from the gas. No precursor was checked. RPBE has no dispersion term, so can put a state that dispersion binds, as it does a large adsorbed molecule, far too high. The methods' agreement is therefore also counted without it."], "members": [{"member": "Cl", "r²SCAN+rVV10": 1.28, "HSE06-D3(BJ)": 1.24, "rev-vdW-DF2": 1.22, "RPBE": 1.43, "ωB97M-V": 1.26}, {"member": "NMe₂", "r²SCAN+rVV10": 1.76, "HSE06-D3(BJ)": 1.79, "rev-vdW-DF2": 1.72, "RPBE": 1.92, "ωB97M-V": 1.82}], "agreement": {"margin": 0.03, "all methods but RPBE": {"on_each_member's_sign": {"agree": 2, "disagree": 0}, "on_each_pair's_order": {"agree": 1, "disagree": 0}}, "all methods": {"on_each_member's_sign": {"agree": 2, "disagree": 0}, "on_each_pair's_order": {"agree": 1, "disagree": 0}}, "HSE06-D3(BJ) against r²SCAN+rVV10": {"on_each_member's_sign": {"agree": 2, "disagree": 0}, "on_each_pair's_order": {"agree": 1, "disagree": 0}, "mean_difference": -0.005, "mean_absolute_difference_as_percent_of_the_mean_size": 2.3, "mean_absolute_difference_in_changes_between_members_as_percent_of_their_mean_size": 14.6}, "rev-vdW-DF2 against r²SCAN+rVV10": {"on_each_member's_sign": {"agree": 2, "disagree": 0}, "on_each_pair's_order": {"agree": 1, "disagree": 0}, "mean_difference": -0.05, "mean_absolute_difference_as_percent_of_the_mean_size": 3.3, "mean_absolute_difference_in_changes_between_members_as_percent_of_their_mean_size": 4.2}, "ωB97M-V against r²SCAN+rVV10": {"on_each_member's_sign": {"agree": 2, "disagree": 0}, "on_each_pair's_order": {"agree": 1, "disagree": 0}, "mean_difference": 0.02, "mean_absolute_difference_as_percent_of_the_mean_size": 2.6, "mean_absolute_difference_in_changes_between_members_as_percent_of_their_mean_size": 16.7}, "RPBE against r²SCAN+rVV10": {"on_each_member's_sign": {"agree": 2, "disagree": 0}, "on_each_pair's_order": {"agree": 1, "disagree": 0}, "mean_difference": 0.155, "mean_absolute_difference_as_percent_of_the_mean_size": 10.2, "mean_absolute_difference_in_changes_between_members_as_percent_of_their_mean_size": 2.1}}}, {"quantity": "the largest rise on the whole way from the reactants to the products, any desorption included, in eV", "methods_and_checks": ["Plane-wave PAW DFT on slabs in the DFT code, with no zero-point terms. A learned potential proposed the structures, r²SCAN+rVV10 converged them, and any other method is a single point on those. This sort of step missed our check against measurements. Against 2 measured activation energies of water's and methanol's sticking on Si(001), with zero-point terms added, r²SCAN+rVV10 was off by 0.45 eV on average (123% of their mean size), and too low in each. On the same structures the error was 0.27 eV (74%) in HSE06-D3(BJ), 0.33 eV (92%) in rev-vdW-DF2, 0.15 eV (40%) in RPBE. An apparent activation energy of sticking is only a rough measure of the saddle's energy from the gas. No precursor was checked. RPBE has no dispersion term, so can put a state that dispersion binds, as it does a large adsorbed molecule, far too high. The methods' agreement is therefore also counted without it."], "members": [{"member": "Cl", "r²SCAN+rVV10": 1.28, "HSE06-D3(BJ)": 1.24, "rev-vdW-DF2": 1.22, "RPBE": 1.43, "ωB97M-V": 1.26}, {"member": "NMe₂", "r²SCAN+rVV10": 1.76, "HSE06-D3(BJ)": 1.79, "rev-vdW-DF2": 1.72, "RPBE": 1.92, "ωB97M-V": 1.82}], "agreement": {"margin": 0.03, "all methods but RPBE": {"on_each_member's_sign": {"agree": 2, "disagree": 0}, "on_each_pair's_order": {"agree": 1, "disagree": 0}}, "all methods": {"on_each_member's_sign": {"agree": 2, "disagree": 0}, "on_each_pair's_order": {"agree": 1, "disagree": 0}}, "HSE06-D3(BJ) against r²SCAN+rVV10": {"on_each_member's_sign": {"agree": 2, "disagree": 0}, "on_each_pair's_order": {"agree": 1, "disagree": 0}, "mean_difference": -0.005, "mean_absolute_difference_as_percent_of_the_mean_size": 2.3, "mean_absolute_difference_in_changes_between_members_as_percent_of_their_mean_size": 14.6}, "rev-vdW-DF2 against r²SCAN+rVV10": {"on_each_member's_sign": {"agree": 2, "disagree": 0}, "on_each_pair's_order": {"agree": 1, "disagree": 0}, "mean_difference": -0.05, "mean_absolute_difference_as_percent_of_the_mean_size": 3.3, "mean_absolute_difference_in_changes_between_members_as_percent_of_their_mean_size": 4.2}, "ωB97M-V against r²SCAN+rVV10": {"on_each_member's_sign": {"agree": 2, "disagree": 0}, "on_each_pair's_order": {"agree": 1, "disagree": 0}, "mean_difference": 0.02, "mean_absolute_difference_as_percent_of_the_mean_size": 2.6, "mean_absolute_difference_in_changes_between_members_as_percent_of_their_mean_size": 16.7}, "RPBE against r²SCAN+rVV10": {"on_each_member's_sign": {"agree": 2, "disagree": 0}, "on_each_pair's_order": {"agree": 1, "disagree": 0}, "mean_difference": 0.155, "mean_absolute_difference_as_percent_of_the_mean_size": 10.2, "mean_absolute_difference_in_changes_between_members_as_percent_of_their_mean_size": 2.1}}}, {"quantity": "the saddle's energy from the gas, in eV", "methods_and_checks": ["Plane-wave PAW DFT on slabs in the DFT code, with no zero-point terms. A learned potential proposed the structures, r²SCAN+rVV10 converged them, and any other method is a single point on those. This sort of step missed our check against measurements. Against 2 measured activation energies of water's and methanol's sticking on Si(001), with zero-point terms added, r²SCAN+rVV10 was off by 0.45 eV on average (123% of their mean size), and too low in each. On the same structures the error was 0.27 eV (74%) in HSE06-D3(BJ), 0.33 eV (92%) in rev-vdW-DF2, 0.15 eV (40%) in RPBE. An apparent activation energy of sticking is only a rough measure of the saddle's energy from the gas. No precursor was checked. RPBE has no dispersion term, so can put a state that dispersion binds, as it does a large adsorbed molecule, far too high. The methods' agreement is therefore also counted without it."], "members": [{"member": "Cl", "r²SCAN+rVV10": 0.16, "HSE06-D3(BJ)": -0.07, "rev-vdW-DF2": 0.22, "RPBE": 1.21, "ωB97M-V": 0.12}, {"member": "NMe₂", "r²SCAN+rVV10": -0.6, "HSE06-D3(BJ)": -0.75, "rev-vdW-DF2": -0.42, "RPBE": 1.08, "ωB97M-V": -0.62}], "agreement": {"margin": 0.03, "all methods but RPBE": {"on_each_member's_sign": {"agree": 1, "disagree": 1}, "on_each_pair's_order": {"agree": 1, "disagree": 0}}, "all methods": {"on_each_member's_sign": {"agree": 0, "disagree": 2}, "on_each_pair's_order": {"agree": 1, "disagree": 0}}, "HSE06-D3(BJ) against r²SCAN+rVV10": {"on_each_member's_sign": {"agree": 1, "disagree": 1}, "on_each_pair's_order": {"agree": 1, "disagree": 0}, "mean_difference": -0.19, "mean_absolute_difference_as_percent_of_the_mean_size": 50.0, "mean_absolute_difference_in_changes_between_members_as_percent_of_their_mean_size": 10.5}, "rev-vdW-DF2 against r²SCAN+rVV10": {"on_each_member's_sign": {"agree": 2, "disagree": 0}, "on_each_pair's_order": {"agree": 1, "disagree": 0}, "mean_difference": 0.12, "mean_absolute_difference_as_percent_of_the_mean_size": 31.6, "mean_absolute_difference_in_changes_between_members_as_percent_of_their_mean_size": 15.8}, "ωB97M-V against r²SCAN+rVV10": {"on_each_member's_sign": {"agree": 2, "disagree": 0}, "on_each_pair's_order": {"agree": 1, "disagree": 0}, "mean_difference": -0.03, "mean_absolute_difference_as_percent_of_the_mean_size": 7.9, "mean_absolute_difference_in_changes_between_members_as_percent_of_their_mean_size": 2.6}, "RPBE against r²SCAN+rVV10": {"on_each_member's_sign": {"agree": 1, "disagree": 1}, "on_each_pair's_order": {"agree": 1, "disagree": 0}, "mean_difference": 1.37, "mean_absolute_difference_as_percent_of_the_mean_size": 359.2, "mean_absolute_difference_in_changes_between_members_as_percent_of_their_mean_size": 82.9}}}, {"quantity": "the adsorption energy, in eV", "methods_and_checks": ["Plane-wave PAW DFT on slabs in the DFT code, with no zero-point terms. A learned potential proposed the structures, r²SCAN+rVV10 converged them, and any other method is a single point on those. This sort of step missed our check against measurements. Against 2 measured activation energies of water's and methanol's sticking on Si(001), with zero-point terms added, r²SCAN+rVV10 was off by 0.45 eV on average (123% of their mean size), and too low in each. On the same structures the error was 0.27 eV (74%) in HSE06-D3(BJ), 0.33 eV (92%) in rev-vdW-DF2, 0.15 eV (40%) in RPBE. An apparent activation energy of sticking is only a rough measure of the saddle's energy from the gas. No precursor was checked. RPBE has no dispersion term, so can put a state that dispersion binds, as it does a large adsorbed molecule, far too high. The methods' agreement is therefore also counted without it."], "members": [{"member": "Cl", "r²SCAN+rVV10": -1.12, "HSE06-D3(BJ)": -1.31, "rev-vdW-DF2": -1.0, "RPBE": -0.22, "ωB97M-V": -1.14}, {"member": "NMe₂", "r²SCAN+rVV10": -2.36, "HSE06-D3(BJ)": -2.55, "rev-vdW-DF2": -2.14, "RPBE": -0.84, "ωB97M-V": -2.44}], "agreement": {"margin": 0.03, "all methods but RPBE": {"on_each_member's_sign": {"agree": 2, "disagree": 0}, "on_each_pair's_order": {"agree": 1, "disagree": 0}}, "all methods": {"on_each_member's_sign": {"agree": 2, "disagree": 0}, "on_each_pair's_order": {"agree": 1, "disagree": 0}}, "HSE06-D3(BJ) against r²SCAN+rVV10": {"on_each_member's_sign": {"agree": 2, "disagree": 0}, "on_each_pair's_order": {"agree": 1, "disagree": 0}, "mean_difference": -0.19, "mean_absolute_difference_as_percent_of_the_mean_size": 10.9, "mean_absolute_difference_in_changes_between_members_as_percent_of_their_mean_size": 0.0}, "rev-vdW-DF2 against r²SCAN+rVV10": {"on_each_member's_sign": {"agree": 2, "disagree": 0}, "on_each_pair's_order": {"agree": 1, "disagree": 0}, "mean_difference": 0.17, "mean_absolute_difference_as_percent_of_the_mean_size": 9.8, "mean_absolute_difference_in_changes_between_members_as_percent_of_their_mean_size": 8.1}, "ωB97M-V against r²SCAN+rVV10": {"on_each_member's_sign": {"agree": 2, "disagree": 0}, "on_each_pair's_order": {"agree": 1, "disagree": 0}, "mean_difference": -0.05, "mean_absolute_difference_as_percent_of_the_mean_size": 2.9, "mean_absolute_difference_in_changes_between_members_as_percent_of_their_mean_size": 4.8}, "RPBE against r²SCAN+rVV10": {"on_each_member's_sign": {"agree": 2, "disagree": 0}, "on_each_pair's_order": {"agree": 1, "disagree": 0}, "mean_difference": 1.21, "mean_absolute_difference_as_percent_of_the_mean_size": 69.5, "mean_absolute_difference_in_changes_between_members_as_percent_of_their_mean_size": 50.0}}}, {"quantity": "the reaction energy, in eV", "methods_and_checks": ["Plane-wave PAW DFT on slabs in the DFT code, with no zero-point terms. A learned potential proposed the structures, r²SCAN+rVV10 converged them, and any other method is a single point on those. This sort of step missed our check against measurements. Against 2 measured activation energies of water's and methanol's sticking on Si(001), with zero-point terms added, r²SCAN+rVV10 was off by 0.45 eV on average (123% of their mean size), and too low in each. On the same structures the error was 0.27 eV (74%) in HSE06-D3(BJ), 0.33 eV (92%) in rev-vdW-DF2, 0.15 eV (40%) in RPBE. An apparent activation energy of sticking is only a rough measure of the saddle's energy from the gas. No precursor was checked. RPBE has no dispersion term, so can put a state that dispersion binds, as it does a large adsorbed molecule, far too high. The methods' agreement is therefore also counted without it."], "members": [{"member": "Cl", "r²SCAN+rVV10": -2.12, "HSE06-D3(BJ)": -2.34, "rev-vdW-DF2": -1.85, "RPBE": -0.58, "ωB97M-V": -2.18}, {"member": "NMe₂", "r²SCAN+rVV10": -1.4, "HSE06-D3(BJ)": -1.66, "rev-vdW-DF2": -1.2, "RPBE": 0.33, "ωB97M-V": -1.51}], "agreement": {"margin": 0.03, "all methods but RPBE": {"on_each_member's_sign": {"agree": 2, "disagree": 0}, "on_each_pair's_order": {"agree": 1, "disagree": 0}}, "all methods": {"on_each_member's_sign": {"agree": 1, "disagree": 1}, "on_each_pair's_order": {"agree": 1, "disagree": 0}}, "HSE06-D3(BJ) against r²SCAN+rVV10": {"on_each_member's_sign": {"agree": 2, "disagree": 0}, "on_each_pair's_order": {"agree": 1, "disagree": 0}, "mean_difference": -0.24, "mean_absolute_difference_as_percent_of_the_mean_size": 13.6, "mean_absolute_difference_in_changes_between_members_as_percent_of_their_mean_size": 5.6}, "rev-vdW-DF2 against r²SCAN+rVV10": {"on_each_member's_sign": {"agree": 2, "disagree": 0}, "on_each_pair's_order": {"agree": 1, "disagree": 0}, "mean_difference": 0.235, "mean_absolute_difference_as_percent_of_the_mean_size": 13.4, "mean_absolute_difference_in_changes_between_members_as_percent_of_their_mean_size": 9.7}, "ωB97M-V against r²SCAN+rVV10": {"on_each_member's_sign": {"agree": 2, "disagree": 0}, "on_each_pair's_order": {"agree": 1, "disagree": 0}, "mean_difference": -0.085, "mean_absolute_difference_as_percent_of_the_mean_size": 4.8, "mean_absolute_difference_in_changes_between_members_as_percent_of_their_mean_size": 6.9}, "RPBE against r²SCAN+rVV10": {"on_each_member's_sign": {"agree": 1, "disagree": 1}, "on_each_pair's_order": {"agree": 1, "disagree": 0}, "mean_difference": 1.64, "mean_absolute_difference_as_percent_of_the_mean_size": 92.9, "mean_absolute_difference_in_changes_between_members_as_percent_of_their_mean_size": 26.4}}}]}